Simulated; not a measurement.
{"formula": "Li6CuB4O10", "space_group": "P1", "property": "electric field gradients and quadrupole couplings", "method": {"name": "r²SCAN+U (U = 3 eV on Cu)", "program": "dft", "known_error": "In our tests on 74 crystals, none a known magnet or with a U, 83 quadrupole couplings lay typically 10% from the measured ones, but small ones can be far off, and in four salts with nearly degenerate d orbitals Fe's Mössbauer splittings were mostly 1.6 to 3 times too large."}, "notes": ["The gradients are for atoms at rest. Vzz is the tensor's principal value of largest size. A coupling is the size of eQVzz/h, for the isotope's tabulated quadrupole moment Q (Stone, IAEA, INDC(NDS)-0833, 2021). A site's number counts its element's sites in the structure's order.", "The gradients are those of the magnetic state, whose order, uneven filling of the orbitals or slight distortion can give a site a gradient or an asymmetry that the structure's symmetry forbids. Where it makes a site's atoms differ, the largest is given. An NQR line leaves out the hyperfine field of that order, which would split it.", "The remaining notes are on the crystal's structure and ground state.", "A real form can lie above another if it is made at high pressure or temperature. DFT can also misrank two forms, as r²SCAN puts rutile above anatase, and hcp Co above bcc.", "In our tests on ten oxides and oxychlorides of divalent Cu, the gap in r²SCAN with a U missed measured ones by 0.4 eV on average, and was from 1.0 too narrow to 0.4 too wide.", "r²SCAN+U can choose the wrong magnetic order, or give one to a crystal that really has none."], "caution": "Some of these results are doubtful; see the notes after them.", "values": {"sites": {"Li1": {"Vzz_1e21_V_per_m2": 0.133, "asymmetry": 0.83, "isotope": "7Li", "quadrupole_coupling_size_MHz": 0.129, "highest_NQR_line_MHz": 0.071}, "Li2": {"Vzz_1e21_V_per_m2": 0.2, "asymmetry": 0.68, "isotope": "7Li", "quadrupole_coupling_size_MHz": 0.196, "highest_NQR_line_MHz": 0.105}, "Li3": {"Vzz_1e21_V_per_m2": -0.067, "asymmetry": 0.81, "isotope": "7Li", "quadrupole_coupling_size_MHz": 0.065, "highest_NQR_line_MHz": 0.036}, "Li4": {"Vzz_1e21_V_per_m2": -0.22, "asymmetry": 0.31, "isotope": "7Li", "quadrupole_coupling_size_MHz": 0.217, "highest_NQR_line_MHz": 0.11}, "Li5": {"Vzz_1e21_V_per_m2": -0.166, "asymmetry": 0.59, "isotope": "7Li", "quadrupole_coupling_size_MHz": 0.16, "highest_NQR_line_MHz": 0.085}, "Li6": {"Vzz_1e21_V_per_m2": -0.22, "asymmetry": 0.87, "isotope": "7Li", "quadrupole_coupling_size_MHz": 0.209, "highest_NQR_line_MHz": 0.117}, "Cu": {"Vzz_1e21_V_per_m2": -11.5, "asymmetry": 0.21, "Vzz_axis": "at 85° to its shortest bond (to O)", "isotope": "63Cu", "quadrupole_coupling_size_MHz": 61.0, "highest_NQR_line_MHz": 30.7}, "B1": {"Vzz_1e21_V_per_m2": 2.63, "asymmetry": 0.46, "isotope": "11B", "quadrupole_coupling_size_MHz": 2.58, "highest_NQR_line_MHz": 1.34}, "B2": {"Vzz_1e21_V_per_m2": 2.65, "asymmetry": 0.48, "isotope": "11B", "quadrupole_coupling_size_MHz": 2.6, "highest_NQR_line_MHz": 1.35}, "B3": {"Vzz_1e21_V_per_m2": 2.49, "asymmetry": 0.69, "isotope": "11B", "quadrupole_coupling_size_MHz": 2.45, "highest_NQR_line_MHz": 1.32}, "B4": {"Vzz_1e21_V_per_m2": 2.61, "asymmetry": 0.58, "isotope": "11B", "quadrupole_coupling_size_MHz": 2.56, "highest_NQR_line_MHz": 1.35}, "O1": {"Vzz_1e21_V_per_m2": -5.82, "asymmetry": 0.73, "isotope": "17O", "quadrupole_coupling_size_MHz": 3.6, "highest_NQR_line_MHz": 0.996}, "O2": {"Vzz_1e21_V_per_m2": -6.27, "asymmetry": 0.86, "isotope": "17O", "quadrupole_coupling_size_MHz": 3.88, "highest_NQR_line_MHz": 1.05}, "O3": {"Vzz_1e21_V_per_m2": 8.0, "asymmetry": 0.43, "isotope": "17O", "quadrupole_coupling_size_MHz": 4.95, "highest_NQR_line_MHz": 1.44}, "O4": {"Vzz_1e21_V_per_m2": 5.79, "asymmetry": 0.63, "isotope": "17O", "quadrupole_coupling_size_MHz": 3.58, "highest_NQR_line_MHz": 1.01}, "O5": {"Vzz_1e21_V_per_m2": -5.99, "asymmetry": 0.79, "isotope": "17O", "quadrupole_coupling_size_MHz": 3.71, "highest_NQR_line_MHz": 1.01}, "O6": {"Vzz_1e21_V_per_m2": -6.33, "asymmetry": 0.55, "isotope": "17O", "quadrupole_coupling_size_MHz": 3.92, "highest_NQR_line_MHz": 1.12}, "O7": {"Vzz_1e21_V_per_m2": 4.98, "asymmetry": 0.37, "isotope": "17O", "quadrupole_coupling_size_MHz": 3.08, "highest_NQR_line_MHz": 0.902}, "O8": {"Vzz_1e21_V_per_m2": 7.89, "asymmetry": 0.11, "isotope": "17O", "quadrupole_coupling_size_MHz": 4.89, "highest_NQR_line_MHz": 1.46}, "O9": {"Vzz_1e21_V_per_m2": 6.22, "asymmetry": 0.39, "isotope": "17O", "quadrupole_coupling_size_MHz": 3.85, "highest_NQR_line_MHz": 1.12}, "O10": {"Vzz_1e21_V_per_m2": -5.62, "asymmetry": 0.82, "isotope": "17O", "quadrupole_coupling_size_MHz": 3.48, "highest_NQR_line_MHz": 0.948}}}, "structure": {"cell": {"a": 4.686, "b": 6.258, "c": 7.197, "alpha": 81.04, "beta": 71.47, "gamma": 76.8}, "sites": [["Li", "1a", 0, 0, 0], ["Li", "1a", 0.0276, 0.5992, 0.1902], ["Li", "1a", 0.0774, 0.4656, 0.9032], ["Li", "1a", 0.5834, 0.2602, 0.8424], ["Li", "1a", 0.6536, 0.7747, 0.7814], ["Li", "1a", 0.8763, 0.4618, 0.5643], ["Cu", "1a", 0.8849, 0.9559, 0.4022], ["B", "1a", 0.2654, 0.1665, 0.6192], ["B", "1a", 0.3531, 0.6468, 0.5502], ["B", "1a", 0.4142, 0.2374, 0.2392], ["B", "1a", 0.5211, 0.7457, 0.1774], ["O", "1a", 0.0217, 0.2272, 0.777], ["O", "1a", 0.0479, 0.717, 0.5711], ["O", "1a", 0.2084, 0.244, 0.4356], ["O", "1a", 0.2319, 0.8382, 0.172], ["O", "1a", 0.3021, 0.3455, 0.0933], ["O", "1a", 0.4602, 0.552, 0.7029], ["O", "1a", 0.5414, 0.0523, 0.6359], ["O", "1a", 0.5767, 0.6596, 0.3627], ["O", "1a", 0.7053, 0.1284, 0.213], ["O", "1a", 0.7724, 0.7207, 0.0185]], "relaxed_in": "r²SCAN+U (U = 3 eV on Cu)", "starting_structure": "a measured one from the Crystallography Open Database"}, "ground_state": {"method": "r²SCAN+U", "program": "dft", "energy_above_hull_meV_per_atom": 38, "magnetic_order": "ferromagnetic", "kind_of_order_is_decided_in_this_method": false}, "notes_on_the_results": {"notes": ["By Löwdin's projections, Cu's d orbitals hold 9.28 electrons, and dxy + dx²−y² − (dxz + dyz)/2 − dz² is −0.64, with z along the axis of Vzz. These counts move charge from anions to cations, so they compare only between sites with like neighbours, and to about 0.03 electron. A positive imbalance makes Vzz more positive, but uneven p orbitals, which aren't counted, often outweigh it.", "Where the asymmetry is near 1, Vzz's sign and axis say little.", "The remaining notes are on the crystal's structure and ground state.", "The crystal's relaxation moved far from the starting structure.", "Another structure of this formula, one from the Materials Project in space group P-1, lies 32 meV per atom below the crystal.", "The magnetic order is undecided, since the lowest states are too close to rank with confidence.", "The electrons with a U may settle in several states, and this is the lowest that a search found in this cell."]}, "run_times": {"this_property": ["r²SCAN+U single point with electric field gradients (21 atoms, 224 k-points, spin-polarised): 64 s on 16 vCPUs (AMD EPYC).", "r²SCAN+U single point (21 atoms, 224 k-points, spin-polarised): 91 s on 16 vCPUs (AMD EPYC).", "Together these used 41 vCPU-minutes."]}}